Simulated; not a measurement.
{"formula": "YTaSn", "space_group": "P4/nmm", "property": "orbital make-up of the electronic states", "method": {"name": "r²SCAN, with Löwdin's projections of the states", "program": "our DFT code", "known_error": "In our tests on 61 crystals, our DFT code and VASP agreed within 0.05 eV on a centre and 1 point on a share nine times in ten, but another choice of orbitals often changes a share by 10 to 60% of itself, and typically moves a centre by 0.1 eV, or by 0.3 for an early metal's d and 0.7 for a metal's p."}, "notes": ["Our DFT code projects the states on free atoms' orbitals, made orthogonal by Löwdin's method, and our own script averages over energy, so counts and shares are approximate.", "A shell's centre is the mean energy of the middle 80% of its filled states, over all its element's atoms, and its marks are the means around their 10% and 90% points. Its count includes its share of the bonds, so a formally empty shell has one too.", "Energies are from the Fermi level, and states are counted down to −17 eV. A shell may have gaps between its marks, so its centre is a mean and needn't be a level. Weight in a distant band can pull a mark far out, and the centre too.", "Densities of states are of both spins, and are converged to about 5%, except beside narrow peaks and in dips. Those at the Fermi level are averaged over about 0.1 eV, so beside a steep edge they take in its tail.", "The rest of the states lies in shells that aren't named, such as most elements' outer s, or in no orbital, as between the atoms. Most metals' empty p shells aren't projected on, so their neighbours' counts and shares take in part of that weight.", "The d shell of Y is wide enough to take in part of the neighbours' states, so its weight in the filled states and at the Fermi level can be too high.", "These states are calculated without spin–orbit coupling, which would split Sn 5p and Ta 5d.", "The remaining notes are on the crystal's structure and ground state.", "r²SCAN can give a metal moments that are too large, or that the real one lacks, and can choose the wrong order."], "values": {"filled_shells": {"Y 4d": {"electrons_per_atom": 2.1, "centre_eV": -1.88, "lower_mark_eV": -5.9, "upper_mark_eV": -0.4}, "Ta 5d": {"electrons_per_atom": 4.0, "centre_eV": -1.76, "lower_mark_eV": -4.4, "upper_mark_eV": -0.6}, "Sn 5s": {"electrons_per_atom": 1.3, "centre_eV": -7.99, "lower_mark_eV": -8.9, "upper_mark_eV": -5.4}, "Sn 5p": {"electrons_per_atom": 3.1, "centre_eV": -2.64, "lower_mark_eV": -4.4, "upper_mark_eV": -1.0}}, "states_at_the_fermi_level_per_eV_per_atom": 0.39, "mean_states_per_eV_per_atom_in_ranges_from_the_fermi_level": {"−1.5 to 0 eV": 0.91, "−0.3 to 0 eV": 0.45, "0 to 0.3 eV": 0.4, "0 to 1.5 eV": 0.57}, "shares_at_the_fermi_level_percent": {"Ta 5d": 46, "Y 4d": 41, "Sn 5p": 7, "the rest": 6}, "states_at_the_fermi_level_per_eV_per_atom_of_its_element": {"Y 4d": 0.47, "Ta 5d": 0.54, "Sn 5s": 0.004, "Sn 5p": 0.078}}, "structure": {"origin_choice": 2, "cell": {"a": 4.179, "c": 8.169}, "sites": [["Y", "2c", 0.25, 0.25, 0.349], ["Ta", "2a", 0.75, 0.25, 0], ["Sn", "2c", 0.25, 0.25, 0.7505]], "relaxed_in": "r²SCAN", "starting_structure": "a calculated one from the Alexandria database"}, "ground_state": {"method": "r²SCAN", "program": "our DFT code", "energy_above_hull_meV_per_atom": 107, "magnetic_order": "ferromagnetic"}, "notes_on_the_results": {"notes": ["Within 1.5 eV of the Fermi level the density of states, per eV and atom and averaged over about 0.1 eV, is highest (1.67) at −1.30 eV. It stays above half of that from −1.48 to −0.78 eV. Within 1.5 eV of the Fermi level it is lowest (0.38) at +0.10 eV."]}, "run_times": {"this_property": ["Our DFT code, r²SCAN single point with density of states (6 atoms, 405 k-points, 2,048-point k-mesh for the density of states, spin-polarised): 14 s on 16 vCPUs (AMD EPYC)."]}}